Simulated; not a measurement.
{"formula": "PdS", "space_group": "P4_2/mmc", "property": "relaxed structure and formation energy", "method": {"name": "r²SCAN", "program": "dft", "known_error": "On compounds other than oxides and halides in our tests, it missed measured formation enthalpies by 0.06 eV per atom and volumes by 1.6% on average. Its competing phases and elements may have used any of our builds. Put on one zero, their energies agreed within 0.13 meV per atom in nine of ten, but about one magnetic run in fifty ended in another state."}, "notes": ["The hull is built from a list of measured and predicted phases of these elements, in the same method. Most of those were relaxed by a learned potential and then loosely by DFT, which in a few left the potential's cell as it was.", "In our tests the cohesive energies of 22 transition metals missed by 0.4 eV per atom on average, and a compound carries its elements' errors in proportion."], "caution": "Some of these results are doubtful; see the notes after them.", "values": {"formation_energy_eV_per_atom": -0.459, "energy_above_hull_meV_per_atom": 8, "cohesive_energy_eV_per_atom": 3.99, "band_gap_eV": 0.0, "states_at_fermi_level_per_eV_per_atom": 0.06, "unenhanced_sommerfeld_coefficient_mJ_per_K2_per_mol_of_atoms": 0.15, "density_g_per_cm3": 6.1, "volume_Å3_per_atom": 18.85, "magnetic_order": "none", "dimensions_of_bonding": 3, "is_polar": false, "nearest_neighbours_Å": {"Pd–S": 2.33}, "neighbours": {"Pd": "4 S at 2.33 Å [PdS₄ square, angles 83 to 97°]", "S": "4 Pd at 2.33 Å"}, "shortest_distances_of_other_pairs_Å": {"Pd–Pd": 3.5}, "lowest_mixture_of_other_formulas": [{"formula": "Pd7S4", "space_group": "P2_12_12", "share_of_atoms": 0.55, "formation_energy_eV_per_atom": -0.334, "structure_is_by_analogy": true}, {"formula": "PdS2", "space_group": "Pbca", "share_of_atoms": 0.45, "formation_energy_eV_per_atom": -0.344, "structure_is_from": "the Materials Project"}], "energy_above_that_mixture_meV_per_atom": -120}, "measured": ["Measured on PdS (P42/m): band gap 1.6 eV (approximate, n-type).", "Measured on PdS (P42/m): cohesive energy 724 kJ/mol, or 3.75 eV per atom (heats of formation).", "Measured on PdS (P42/m): cohesive energy 3.8 eV per atom.", "Measured on PdS (tetragonal, P42/m): density 6.6 g/cm³ (298.15 K).", "Measured on PdS (P42/m): density 6.6 g/cm³ (298 K).", "Measured on PdS (tetragonal, P42/m): density 6.7 g/cm³ (298 K).", "Measured on PdS (P42/m): formation enthalpy -0.389 eV/atom.", "Measured on PdS (P42/m): formation enthalpy -75 kJ/mol (298 K, thermochemical tables).", "Measured on PdS (P42/m): formation enthalpy -75 kJ/mol, or -0.389 eV/atom.", "Measured on PdS (P42/m): volume 17.07 Å³/atom (diffraction).", "Measured on PdS (P42/m): volume 17.08 Å³/atom (diffraction)."], "structure": {"cell": {"a": 3.498, "c": 6.164}, "sites": [["Pd", "2c", 0, 0.5, 0], ["S", "2e", 0, 0, 0.25]], "relaxed_in": "r²SCAN", "before_relaxation": {"source": "a calculated one from the Open Quantum Materials Database", "space_group": "C2/c", "cell": {"a": 5.21, "b": 4.722, "c": 6.206, "beta": 91.8}, "sites": [["Pd", "4c", 0.25, 0.25, 0], ["S", "4e", 0, 0.0103, 0.25]]}}, "notes_on_the_results": {"notes": ["DFT reaches this structure both by itself and after a learned potential has taken the relaxation's first steps. No distortion of lower symmetry was looked for, except any that an order of spins or orbitals brings, so the crystal may be unstable against one.", "The states at the Fermi level are averaged over about 0.1 eV. Its bands overlap so little that this average may be what gives it most of them, so they and the Sommerfeld coefficient are only rough.", "The crystal's relaxation began in space group C2/c with 4 atoms in the primitive cell, and ended within 0.03 Å of the higher symmetry of space group P4_2/mmc.", "Through its 4 S, Pd shares edges with 2 Pd, and corners with 8 Pd (Pd–S–Pd 116°).", "The formation energy is relative to fcc Pd (ferromagnetic in r²SCAN, unlike the real metal; the moments lower that metal by about 10 meV per Pd atom) and orthorhombic S₈.", "The crystal lies 8 meV per atom above another structure of this formula, a measured one (COD 9013399) in space group P4_2/m. That structure has a formation energy of −0.467 eV per atom and 17.4 Å³ per atom, and is listed with 16 atoms in its primitive cell. On its own mesh of k-points, that structure's gap is 0.2 eV in r²SCAN (a full calculation, which looks between those k-points, may find it up to 1 eV narrower, or closed).", "The relaxed crystal is itself among the listed phases, one built by analogy with a form of PtS.", "No lower state came from starting with parallel spins.", "Any gap is under 0.05 eV, as the valence and conduction bands touch or nearly do.", "Its bands, in r²SCAN, touch or overlap only slightly, and that functional can close a real gap."]}, "run_times": {"relaxation_and_ground_state": ["The learned potential PET-MAD, first guess at the structure, which DFT may not use (4 atoms): 11 s on 4 vCPUs (AMD EPYC).", "r²SCAN single point, 5 runs (4 atoms): from 7 s (392 k-points, light settings) to 10 s (392 k-points, spin-polarised, light settings) on 4 vCPUs (AMD EPYC), summing to 47 s.", "r²SCAN relaxation, 3 runs (4 atoms): from 7 s (128 k-points, 5 steps) to 17 s (486 k-points, 7 steps) on 4 vCPUs (AMD EPYC), summing to 32 s.", "r²SCAN relaxation (4 atoms, 2,800 k-points, 4 steps): 14 s on 16 vCPUs (AMD EPYC).", "r²SCAN single point with band energies, 2 runs (4 atoms, 576 k-points): 9 s (bands at 760 k-points) and 12 s (bands at 2,587 k-points) on 16 vCPUs (AMD EPYC).", "r²SCAN single point with band energies (4 atoms, 576 k-points, bands at 69 k-points): 10 s on 4 vCPUs (AMD EPYC).", "Together these used 16 vCPU-minutes."]}}